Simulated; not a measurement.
{"formula": "SrV13O18", "space_group": "P1", "property": "Bader charges", "method": {"name": "r²SCAN+U (U = 1 eV on V), with Bader's analysis of the density", "program": "our DFT code", "known_error": "In our tests on over 100 crystals, our DFT code's and VASP's mean charges of an element differed by 0.01 e in the median, and by about 0.3 e at most, in perchlorates, where our DFT code's match a calculation with all the electrons."}, "notes": ["Sites are numbered by element in the order of the structure's list, and are given only where an element's atoms differ by 0.05 e or more.", "A Bader charge is not an oxidation state: in a salt it's usually smaller, and in an alloy it also counts how the atoms share the space.", "Our own script averages the atoms' charges, and gives any maximum of the density on a bond between two like atoms of a non-metal or metalloid to those atoms.", "The remaining notes are on the crystal's structure and ground state.", "In our tests on oxides, the gap in r²SCAN with a U missed measured ones by 0.5 eV on average, and was about as often too wide as too narrow.", "r²SCAN+U can choose the wrong magnetic order, or give one to a crystal that really has none.", "With a U, an order of the d orbitals can distort a crystal far more than it really does."], "structure": {"cell": {"a": 7.179, "b": 7.767, "c": 7.77, "alpha": 111.02, "beta": 107.81, "gamma": 107.75}, "sites": [["Sr", "1a", 0, 0, 0], ["V", "1a", 0.0894, 0.51, 0.2054], ["V", "1a", 0.1361, 0.1824, 0.6928], ["V", "1a", 0.2543, 0.5763, 0.6575], ["V", "1a", 0.3608, 0.9481, 0.5971], ["V", "1a", 0.4103, 0.6282, 0.063], ["V", "1a", 0.45, 0.3122, 0.5231], ["V", "1a", 0.516, 0.0026, 0.0129], ["V", "1a", 0.5785, 0.6717, 0.5002], ["V", "1a", 0.6165, 0.3571, 0.9593], ["V", "1a", 0.6727, 0.0463, 0.4326], ["V", "1a", 0.7902, 0.4242, 0.3832], ["V", "1a", 0.8927, 0.7987, 0.3231], ["V", "1a", 0.9397, 0.4815, 0.8231], ["O", "1a", 0.0736, 0.6715, 0.4744], ["O", "1a", 0.1192, 0.3592, 0.9521], ["O", "1a", 0.1769, 0.0427, 0.4338], ["O", "1a", 0.2338, 0.7396, 0.9133], ["O", "1a", 0.2777, 0.433, 0.3894], ["O", "1a", 0.3294, 0.0912, 0.8521], ["O", "1a", 0.4023, 0.7843, 0.344], ["O", "1a", 0.4137, 0.4508, 0.7929], ["O", "1a", 0.5191, 0.1736, 0.2869], ["O", "1a", 0.5295, 0.8353, 0.7448], ["O", "1a", 0.6177, 0.5426, 0.2331], ["O", "1a", 0.6348, 0.2094, 0.6827], ["O", "1a", 0.6959, 0.902, 0.1775], ["O", "1a", 0.7566, 0.5627, 0.638], ["O", "1a", 0.8025, 0.2572, 0.1209], ["O", "1a", 0.8467, 0.925, 0.5754], ["O", "1a", 0.9043, 0.6285, 0.0694], ["O", "1a", 0.9547, 0.3127, 0.5569]], "relaxed_in": "r²SCAN+U (U = 1 eV on V)", "starting_structure": "a calculated one from the Materials Project"}, "values": {"mean_charges_e": {"Sr": 1.72, "V": 1.75, "O": -1.36}, "charges_of_unlike_sites_e": {"V1": 1.71, "V2": 1.7, "V3": 1.77, "V4": 1.79, "V5": 1.66, "V6": 1.68, "V7": 1.84, "V8": 1.76, "V9": 1.61, "V10": 1.86, "V11": 1.86, "V12": 1.83, "V13": 1.74, "O1": -1.37, "O2": -1.37, "O3": -1.36, "O4": -1.36, "O5": -1.36, "O6": -1.36, "O7": -1.38, "O8": -1.38, "O9": -1.33, "O10": -1.35, "O11": -1.38, "O12": -1.38, "O13": -1.35, "O14": -1.35, "O15": -1.36, "O16": -1.36, "O17": -1.36, "O18": -1.37}, "mean_basin_volumes_Å3": {"Sr": 18.8, "V": 8.2, "O": 11.9}}, "ground_state": {"method": "r²SCAN+U", "program": "our DFT code", "energy_above_hull_meV_per_atom": 3, "magnetic_order": "antiferromagnetic"}, "notes_on_the_results": {"notes": ["The remaining notes are on the crystal's structure and ground state.", "The crystal's relaxation began in space group R-3 with 32 atoms in the primitive cell, and didn't keep that symmetry."]}, "run_times": {"this_property": ["Our DFT code, r²SCAN+U single point with Bader charges (64 atoms, 75 k-points, spin-polarised): 22 min on 16 vCPUs (AMD EPYC)."]}}